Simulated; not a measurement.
{"formula": "Sr2CdGe2OS6", "space_group": "P-42_1m", "property": "relaxed structure and ground state", "method": {"name": "rVV10", "program": "VASP 6.6.1", "in_general": "The crystal is relaxed with density functional theory in VASP, a plane-wave PAW code, using rVV10, a nonlocal van der Waals functional, with spin. DFT starts from a learned potential's guess (PET-MAD or PET-OMat) where that lies near the starting structure, and from the starting structure too where the guess goes far. A few collinear magnetic orders are tried wherever a moment survives, and the relaxation keeps the starting symmetry unless such an order lowers it. All this is at 0 K, for perfectly ordered crystals, without zero-point energy, spin–orbit coupling or a Hubbard U. VASP gives the energies, forces and stresses, and our own optimiser moves the atoms and the cell, with the stress corrected for the finite cutoff."}, "structure": {"cell": {"a": 9.723, "c": 6.255}, "sites": [["Sr", "4e", 0.1541, 0.6541, 0.4892], ["Cd", "2a", 0, 0, 0], ["Ge", "4e", 0.3743, 0.8743, 0.0963], ["O", "2c", 0, 0.5, 0.7793], ["S", "4e", 0.3653, 0.8653, 0.7471], ["S", "8f", 0.0635, 0.182, 0.7277]], "relaxed_in": "rVV10", "starting_structure": "a measured one from the Crystallography Open Database", "before_relaxation": {"space_group": "P-42_1m", "cell": {"a": 9.608, "c": 6.208}, "sites": [["Sr", "4e", 0.1563, 0.6563, 0.4885], ["Cd", "2a", 0, 0, 0], ["Ge", "4e", 0.3757, 0.8757, 0.0952], ["O", "2c", 0, 0.5, 0.7896], ["S", "4e", 0.3658, 0.8658, 0.75], ["S", "8f", 0.0624, 0.1842, 0.734]]}}, "values": {"volume_Å3_per_atom": 24.64, "density_g_per_cm3": 3.6, "formation_energy_eV_per_atom": -1.286, "band_gap_eV": 2.04, "least_direct_gap_eV": 2.12, "magnetic_order": "none"}, "measured": ["The calculation began from the structure of COD 7245028 (Tian et al., RSC Advances, 2022, doi:10.1039/D2RA02605H)."], "notes_on_the_results": {"notes": ["Relaxed Sr₂CdGe₂OS₆: space group P-42_1m, 24 atoms in the primitive cell, 24.64 Å³ per atom, 3.60 g/cm³", "Neighbours: Sr has 1 O at 2.79 Å and 7 S at 3.04 to 3.32 Å. Cd has 4 S at 2.53 Å [CdS₄ tetrahedron, angles 95 to 117°]. Ge has 1 O at 1.90 Å and 3 S (1 at 2.19 and 2 at 2.25 Å) [GeOS₃ tetrahedron, angles 99 to 118°]. O has 2 Ge at 1.90 Å (132° apart) and 2 Sr at 2.79 Å. S1 has 1 Ge at 2.19 Å and 3 Sr (2 at 3.18 and 1 at 3.32 Å). S2 has 1 Ge at 2.25 Å, 1 Cd at 2.53 Å (Ge–S–Cd 108°) and 2 Sr at 3.04 and 3.07 Å. The shortest Ge–Ge distance is 3.46 Å, Sr–Ge 3.77 Å and Cd–Ge 3.89 Å.", "Formation energy: −1.286 eV per atom, from fcc Sr (space group Fm-3m), hcp Cd (space group P6_3/mmc), Ge (space group Fd-3m), O₂ molecules and orthorhombic S₈ (space group Fddd).", "Magnetism: no moments survive from a start with parallel spins.", "Band gap (rVV10): 2.04 eV, indirect, from A to Γ. The least direct gap is 2.12 eV, at Γ."]}, "run_times": {"this_calculation": ["The learned potential PET-MAD, first guess at the structure, which DFT may not use (24 atoms): 12 s on 4 vCPUs (AMD EPYC).", "VASP, rVV10 single point, 2 runs (24 atoms): 90 s (8 k-points, spin-polarised, light settings) and 2.0 min (45 k-points) on 32 vCPUs (AMD EPYC).", "The learned potential PET-OMat, finite-difference Hessian to precondition DFT's relaxation (24 atoms): 9 s on 4 vCPUs (AMD EPYC).", "VASP, rVV10 relaxation (24 atoms, 8 k-points, 5 steps): 4.1 min on 32 vCPUs (AMD EPYC).", "VASP, rVV10 single point with band energies (24 atoms, 16 k-points, bands at 59 k-points): 5.4 min on 32 vCPUs (AMD EPYC).", "Together these used 6.9 vCPU-hours."]}}